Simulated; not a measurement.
{"formula": "Sc2Pt4Si3", "space_group": "Cmce", "property": "Bader charges", "method": {"name": "r²SCAN, with Bader's analysis of the density", "program": "our DFT code", "known_error": "In our tests on over 100 crystals, our DFT code's and VASP's mean charges of an element differed by 0.01 e in the median, and by about 0.3 e at most, in perchlorates, where our DFT code's match a calculation with all the electrons."}, "notes": ["Sites are numbered by element in the order of the structure's list, and are given only where an element's atoms differ by 0.05 e or more.", "A Bader charge is not an oxidation state: in a salt it's usually smaller, and in an alloy it also counts how the atoms share the space.", "Our own script averages the atoms' charges, and gives any maximum of the density on a bond between two like atoms of a non-metal or metalloid to those atoms.", "Electrons between the atoms, as in an electride, count as an atom's unless the density has a maximum there.", "The values leave out spin–orbit coupling."], "structure": {"cell": {"a": 5.431, "b": 14.558, "c": 7.166}, "sites": [["Sc", "8f", 0, 0.1014, 0.3969], ["Pt", "8e", 0.25, 0.4368, 0.25], ["Pt", "8f", 0, 0.1797, 0.0253], ["Si", "4a", 0, 0, 0], ["Si", "8e", 0.25, 0.2649, 0.25]], "relaxed_in": "r²SCAN", "starting_structure": "a calculated one from the Alexandria database"}, "values": {"mean_charges_e": {"Sc": 1.69, "Pt": -1.57, "Si": 0.96}, "charges_of_unlike_sites_e": {"Pt1": -1.51, "Pt2": -1.63, "Si1": 1.18, "Si2": 0.85}, "mean_basin_volumes_Å3": {"Sc": 10.6, "Pt": 22.0, "Si": 10.8}}, "ground_state": {"method": "r²SCAN", "program": "our DFT code", "energy_above_hull_meV_per_atom": 74, "magnetic_order": "none"}, "run_times": {"this_property": ["Our DFT code, r²SCAN single point with Bader charges (18 atoms, 320 k-points): 43 s on 16 vCPUs (Intel Xeon)."]}}